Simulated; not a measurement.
{"material": "amorphous B₀.₇Hf₀.₃O₁N₀.₄₃ on GaN", "family": "amorphous insulators on GaN and silicon carbide", "design": {"channel": "GaN", "host": "B", "guest": "Hf", "share": 0.3, "nitrogen": 0.3}, "what": "one periodic stack of amorphous B₀.₇Hf₀.₃O₁N₀.₄₃ and GaN(0001), with two interfaces", "formula": "Ga120Hf16B37H18N145O59", "method": "Quenched from the melt with the learned potential PET-MAD, and partly relaxed in r²SCAN with the channel's inner planes held. The barriers use this stack's line-up, HSE06 edges for the channel, and dielectric-dependent PBE0 edges for the vibrating glass. The channel is two mirrored halves, whose backs are capped with hydrogen and face each other across a gap.", "check_against_measurements": {"summary": "Barriers for holes were compared with 18 photoemission values from three groups, mostly of simple oxides on GaN. A change of insulator within one group's values was 0.63 eV off, against 1.03 eV for predicting no change, but among the metal oxides alone it was hardly better than predicting no change. Barriers for electrons failed the same check (1.6 eV off, no better than no change), and oxynitrides, the interface's own dipole and the other properties are unchecked.", "properties": {"barrier for holes": {"bar": "missed, with an error in a change of 0.63 eV, where 0.5 was allowed and predicting no change gives 1.03", "least_change_taken_as_resolved": "0.65 eV"}}, "failed": {"barrier for electrons": "an error in a change of 1.63 eV, against a bar of 0.50 and 1.60 for predicting no change"}}, "known_limit": "Against 12 measured cases on GaN and SiC, ten of this method's conduction edges were within about 0.8 eV, as often high as low. MgO's was about 3 eV too low, and that of an oxide of Al and Ti 1.5 eV too high. So a change in the barrier for electrons between insulators was no better than predicting none.", "caveats": ["By our own rule, a cell is partly crystallised if its cations' strongest Bragg peak is over half a perfect crystal's. Glassy ones have 0.15 to 0.4 of it, and some lie between.", "The hybrid's gaps of these glasses can miss those of real films by about 2 eV either way. Silica's is 9.9 eV against a measured 8.9 (Afanas'ev and Stesmans, 2000), and MgO's barriers on GaN are 2.3 eV for holes and 0.1 for electrons, against a measured 1.2 and 2.8 (Supardan and colleagues, 2019)."], "quench_ps": 13.8, "partly_crystallised": false, "strongest_bragg_peak_of_the_cations": 0.174, "barriers_ev": {"electrons": 2.658, "holes": 0.614}, "r2scan_gap_at_one_k_point_ev": 1.71, "largest_force_left_ev_angstrom": 0.375, "structure_from_learned_potential": {"lattice_angstrom": [[9.567, 5.524, 0.0], [-9.567, 5.524, 0.0], [0.0, 0.0, 46.659]], "sites_fractional": [["Ga", 0.9969, 0.4918, 0.6025], ["Ga", 0.1653, 0.835, 0.5978], ["Ga", 0.9992, 0.0009, 0.6002], ["Ga", 0.1591, 0.3333, 0.5998], ["Ga", 0.3417, 0.671, 0.6023], ["Ga", 0.332, 0.1661, 0.6001], ["Ga", 0.4934, 0.5002, 0.6028], ["Ga", 0.6649, 0.8317, 0.6002], ["Ga", 0.4965, 0.0008, 0.6012], ["Ga", 0.6666, 0.3417, 0.6007], ["Ga", 0.8324, 0.6656, 0.6017], ["Ga", 0.8256, 0.1648, 0.6012], ["N", 0.1676, 0.6647, 0.5899], ["N", 0.3306, 0.0006, 0.5861], ["N", 0.1659, 0.1678, 0.5883], ["N", 0.328, 0.5002, 0.5872], ["N", 0.5005, 0.8375, 0.5867], ["N", 0.4952, 0.3354, 0.5878], ["N", 0.6638, 0.662, 0.5883], ["N", 0.833, 0.9993, 0.5879], ["N", 0.6602, 0.1707, 0.5875], ["N", 0.8382, 0.5035, 0.5877], ["N", 0.9982, 0.8349, 0.586], ["N", 0.992, 0.3277, 0.5859], ["Ga", 0.1669, 0.6652, 0.5464], ["Ga", 0.3338, 0.0005, 0.5448], ["Ga", 0.1667, 0.1668, 0.5456], ["Ga", 0.3331, 0.5004, 0.5457], ["Ga", 0.4997, 0.8339, 0.5454], ["Ga", 0.4997, 0.3342, 0.5458], ["Ga", 0.6662, 0.6654, 0.5461], ["Ga", 0.8334, 0.0002, 0.5457], ["Ga", 0.6658, 0.1674, 0.5458], ["Ga", 0.8346, 0.5007, 0.5459], ["Ga", 0.9992, 0.8334, 0.5448], ["Ga", 0.9986, 0.3326, 0.5451], ["N", 0.0, 0.5, 0.5319], ["N", 0.1667, 0.8333, 0.5319], ["N", 0.0, 0.0, 0.5319], ["N", 0.1667, 0.3333, 0.5319], ["N", 0.3333, 0.6667, 0.5319], ["N", 0.3333, 0.1667, 0.5319], ["N", 0.5, 0.5, 0.5319], ["N", 0.6667, 0.8333, 0.5319], ["N", 0.5, 0.0, 0.5319], ["N", 0.6667, 0.3333, 0.5319], ["N", 0.8333, 0.6667, 0.5319], ["N", 0.8333, 0.1667, 0.5319], ["Ga", 0.0, 0.5, 0.49], ["Ga", 0.1667, 0.8333, 0.49], ["Ga", 0.0, 0.0, 0.49], ["Ga", 0.1667, 0.3333, 0.49], ["Ga", 0.3333, 0.6667, 0.49], ["Ga", 0.3333, 0.1667, 0.49], ["Ga", 0.5, 0.5, 0.49], ["Ga", 0.6667, 0.8333, 0.49], ["Ga", 0.5, 0.0, 0.49], ["Ga", 0.6667, 0.3333, 0.49], ["Ga", 0.8333, 0.6667, 0.49], ["Ga", 0.8333, 0.1667, 0.49], ["N", 0.1667, 0.6667, 0.4763], ["N", 0.3333, 1.0, 0.4763], ["N", 0.1667, 0.1667, 0.4763], ["N", 0.3333, 0.5, 0.4763], ["N", 0.5, 0.8333, 0.4763], ["N", 0.5, 0.3333, 0.4763], ["N", 0.6667, 0.6667, 0.4763], ["N", 0.8333, 1.0, 0.4763], ["N", 0.6667, 0.1667, 0.4763], ["N", 0.8333, 0.5, 0.4763], ["N", 0.0, 0.8333, 0.4763], ["N", 1.0, 0.3333, 0.4763], ["Ga", 0.1667, 0.6667, 0.4343], ["Ga", 0.3333, 1.0, 0.4343], ["Ga", 0.1667, 0.1667, 0.4343], ["Ga", 0.3333, 0.5, 0.4343], ["Ga", 0.5, 0.8333, 0.4343], ["Ga", 0.5, 0.3333, 0.4343], ["Ga", 0.6667, 0.6667, 0.4343], ["Ga", 0.8333, 1.0, 0.4343], ["Ga", 0.6667, 0.1667, 0.4343], ["Ga", 0.8333, 0.5, 0.4343], ["Ga", 0.0, 0.8333, 0.4343], ["Ga", 1.0, 0.3333, 0.4343], ["N", 0.0, 0.5, 0.4206], ["N", 0.1667, 0.8333, 0.4206], ["N", 0.0, 0.0, 0.4206], ["N", 0.1667, 0.3333, 0.4206], ["N", 0.3333, 0.6667, 0.4206], ["N", 0.3333, 0.1667, 0.4206], ["N", 0.5, 0.5, 0.4206], ["N", 0.6667, 0.8333, 0.4206], ["N", 0.5, 0.0, 0.4206], ["N", 0.6667, 0.3333, 0.4206], ["N", 0.8333, 0.6667, 0.4206], ["N", 0.8333, 0.1667, 0.4206], ["Ga", 0.0, 0.5, 0.3787], ["Ga", 0.1667, 0.8333, 0.3787], ["Ga", 0.0, 0.0, 0.3787], ["Ga", 0.1667, 0.3333, 0.3787], ["Ga", 0.3333, 0.6667, 0.3787], ["Ga", 0.3333, 0.1667, 0.3787], ["Ga", 0.5, 0.5, 0.3787], ["Ga", 0.6667, 0.8333, 0.3787], ["Ga", 0.5, 0.0, 0.3787], ["Ga", 0.6667, 0.3333, 0.3787], ["Ga", 0.8333, 0.6667, 0.3787], ["Ga", 0.8333, 0.1667, 0.3787], ["N", 0.1667, 0.6667, 0.365], ["N", 0.3333, 1.0, 0.365], ["N", 0.1667, 0.1667, 0.365], ["N", 0.3333, 0.5, 0.365], ["N", 0.5, 0.8333, 0.365], ["N", 0.5, 0.3333, 0.365], ["N", 0.6667, 0.6667, 0.365], ["N", 0.8333, 1.0, 0.365], ["N", 0.6667, 0.1667, 0.365], ["N", 0.8333, 0.5, 0.365], ["N", 0.0, 0.8333, 0.365], ["N", 1.0, 0.3333, 0.365], ["H", 0.3333, 1.0, 0.3431], ["H", 0.1667, 0.1667, 0.3431], ["H", 0.3333, 0.5, 0.3431], ["H", 0.5, 0.8333, 0.3431], ["H", 0.6667, 0.6667, 0.3431], ["H", 0.6667, 0.1667, 0.3431], ["H", 0.8333, 0.5, 0.3431], ["H", 0.0, 0.8333, 0.3431], ["H", 1.0, 0.3333, 0.3431], ["Ga", 0.0054, 0.4963, 0.0002], ["Ga", 0.1592, 0.8245, 0.9981], ["Ga", 0.006, 0.9934, 0.0014], ["Ga", 0.163, 0.3194, 0.0008], ["Ga", 0.3297, 0.6622, 0.0083], ["Ga", 0.342, 0.1648, 0.9987], ["Ga", 0.4946, 0.4959, 0.9999], ["Ga", 0.6599, 0.8282, 0.9988], ["Ga", 0.4955, 0.9918, 0.0013], ["Ga", 0.6647, 0.3237, 0.0003], ["Ga", 0.8257, 0.6605, 0.0], ["Ga", 0.8299, 0.1668, 0.0003], ["N", 0.1653, 0.6663, 0.0153], ["N", 0.3273, 0.9927, 0.0124], ["N", 0.1707, 0.1591, 0.0146], ["N", 0.3255, 0.4922, 0.0146], ["N", 0.4978, 0.8278, 0.0159], ["N", 0.5035, 0.3345, 0.0145], ["N", 0.6588, 0.6634, 0.0135], ["N", 0.8346, 0.9968, 0.0106], ["N", 0.6614, 0.1564, 0.0153], ["N", 0.835, 0.495, 0.0122], ["N", 0.9937, 0.8248, 0.0142], ["N", 0.0017, 0.3287, 0.0137], ["Ga", 0.165, 0.6674, 0.0569], ["Ga", 0.332, 0.9994, 0.055], ["Ga", 0.1679, 0.1656, 0.0561], ["Ga", 0.3328, 0.4974, 0.0568], ["Ga", 0.5015, 0.8344, 0.0572], ["Ga", 0.5005, 0.3334, 0.0557], ["Ga", 0.6653, 0.6662, 0.0554], ["Ga", 0.8335, 0.9996, 0.0549], ["Ga", 0.6661, 0.1658, 0.0564], ["Ga", 0.8332, 0.4993, 0.055], ["Ga", 0.9993, 0.8321, 0.0558], ["Ga", 0.0006, 0.3331, 0.0558], ["N", 0.0, 0.5, 0.0694], ["N", 0.1667, 0.8333, 0.0694], ["N", 0.0, 0.0, 0.0694], ["N", 0.1667, 0.3333, 0.0694], ["N", 0.3333, 0.6667, 0.0694], ["N", 0.3333, 0.1667, 0.0694], ["N", 0.5, 0.5, 0.0694], ["N", 0.6667, 0.8333, 0.0694], ["N", 0.5, 0.0, 0.0694], ["N", 0.6667, 0.3333, 0.0694], ["N", 0.8333, 0.6667, 0.0694], ["N", 0.8333, 0.1667, 0.0694], ["Ga", 0.0, 0.5, 0.1113], ["Ga", 0.1667, 0.8333, 0.1113], ["Ga", 0.0, 0.0, 0.1113], ["Ga", 0.1667, 0.3333, 0.1113], ["Ga", 0.3333, 0.6667, 0.1113], ["Ga", 0.3333, 0.1667, 0.1113], ["Ga", 0.5, 0.5, 0.1113], ["Ga", 0.6667, 0.8333, 0.1113], ["Ga", 0.5, 0.0, 0.1113], ["Ga", 0.6667, 0.3333, 0.1113], ["Ga", 0.8333, 0.6667, 0.1113], ["Ga", 0.8333, 0.1667, 0.1113], ["N", 0.1667, 0.6667, 0.125], ["N", 0.3333, 1.0, 0.125], ["N", 0.1667, 0.1667, 0.125], ["N", 0.3333, 0.5, 0.125], ["N", 0.5, 0.8333, 0.125], ["N", 0.5, 0.3333, 0.125], ["N", 0.6667, 0.6667, 0.125], ["N", 0.8333, 1.0, 0.125], ["N", 0.6667, 0.1667, 0.125], ["N", 0.8333, 0.5, 0.125], ["N", 0.0, 0.8333, 0.125], ["N", 1.0, 0.3333, 0.125], ["Ga", 0.1667, 0.6667, 0.167], ["Ga", 0.3333, 1.0, 0.167], ["Ga", 0.1667, 0.1667, 0.167], ["Ga", 0.3333, 0.5, 0.167], ["Ga", 0.5, 0.8333, 0.167], ["Ga", 0.5, 0.3333, 0.167], ["Ga", 0.6667, 0.6667, 0.167], ["Ga", 0.8333, 1.0, 0.167], ["Ga", 0.6667, 0.1667, 0.167], ["Ga", 0.8333, 0.5, 0.167], ["Ga", 0.0, 0.8333, 0.167], ["Ga", 1.0, 0.3333, 0.167], ["N", 0.0, 0.5, 0.1807], ["N", 0.1667, 0.8333, 0.1807], ["N", 0.0, 0.0, 0.1807], ["N", 0.1667, 0.3333, 0.1807], ["N", 0.3333, 0.6667, 0.1807], ["N", 0.3333, 0.1667, 0.1807], ["N", 0.5, 0.5, 0.1807], ["N", 0.6667, 0.8333, 0.1807], ["N", 0.5, 0.0, 0.1807], ["N", 0.6667, 0.3333, 0.1807], ["N", 0.8333, 0.6667, 0.1807], ["N", 0.8333, 0.1667, 0.1807], ["Ga", 0.0, 0.5, 0.2226], ["Ga", 0.1667, 0.8333, 0.2226], ["Ga", 0.0, 0.0, 0.2226], ["Ga", 0.1667, 0.3333, 0.2226], ["Ga", 0.3333, 0.6667, 0.2226], ["Ga", 0.3333, 0.1667, 0.2226], ["Ga", 0.5, 0.5, 0.2226], ["Ga", 0.6667, 0.8333, 0.2226], ["Ga", 0.5, 0.0, 0.2226], ["Ga", 0.6667, 0.3333, 0.2226], ["Ga", 0.8333, 0.6667, 0.2226], ["Ga", 0.8333, 0.1667, 0.2226], ["N", 0.1667, 0.6667, 0.2364], ["N", 0.3333, 1.0, 0.2364], ["N", 0.1667, 0.1667, 0.2364], ["N", 0.3333, 0.5, 0.2364], ["N", 0.5, 0.8333, 0.2364], ["N", 0.5, 0.3333, 0.2364], ["N", 0.6667, 0.6667, 0.2364], ["N", 0.8333, 1.0, 0.2364], ["N", 0.6667, 0.1667, 0.2364], ["N", 0.8333, 0.5, 0.2364], ["N", 0.0, 0.8333, 0.2364], ["N", 1.0, 0.3333, 0.2364], ["H", 0.3333, 1.0, 0.2582], ["H", 0.1667, 0.1667, 0.2582], ["H", 0.3333, 0.5, 0.2582], ["H", 0.5, 0.8333, 0.2582], ["H", 0.6667, 0.6667, 0.2582], ["H", 0.6667, 0.1667, 0.2582], ["H", 0.8333, 0.5, 0.2582], ["H", 0.0, 0.8333, 0.2582], ["H", 1.0, 0.3333, 0.2582], ["N", 0.8922, 0.0866, 0.7755], ["Hf", 0.5494, 0.3925, 0.8244], ["O", 0.5625, 0.3644, 0.9226], ["O", 0.6461, 0.8195, 0.6387], ["O", 0.1421, 0.8458, 0.6391], ["N", 0.2793, 0.4385, 0.8073], ["N", 0.6409, 0.2778, 0.9608], ["B", 0.3886, 0.7072, 0.9069], ["N", 0.241, 0.007, 0.8053], ["B", 0.1985, 0.3637, 0.6846], ["O", 0.8043, 0.228, 0.756], ["O", 0.0788, 0.5399, 0.9626], ["O", 0.3034, 0.33, 0.76], ["O", 0.3462, 0.1504, 0.6412], ["N", 0.0, 0.1232, 0.9241], ["Hf", 0.1478, 0.4111, 0.9285], ["O", 0.5656, 0.2171, 0.6644], ["O", 0.6629, 0.3397, 0.8519], ["N", 0.1768, 0.2704, 0.9595], ["O", 0.4538, 0.2286, 0.7897], ["B", 0.1802, 0.923, 0.8312], ["N", 0.5134, 0.5181, 0.8527], ["O", 0.4846, 0.8401, 0.92], ["B", 0.3159, 0.6528, 0.7474], ["O", 0.3032, 0.498, 0.6797], ["O", 0.5822, 0.5234, 0.727], ["B", 0.9883, 0.5208, 0.9031], ["N", 0.0748, 0.778, 0.8286], ["O", 0.687, 0.1557, 0.9221], ["O", 0.2015, 0.5327, 0.7392], ["O", 0.6734, 0.4222, 0.6364], ["O", 0.2449, 0.9354, 0.7556], ["N", 0.5741, 0.499, 0.7835], ["Hf", 0.44, 0.4011, 0.8923], ["O", 0.4172, 0.7007, 0.8788], ["B", 0.0747, 0.8791, 0.9429], ["O", 0.8012, 0.8694, 0.7457], ["B", 0.0099, 0.8368, 0.641], ["B", 0.521, 0.8669, 0.9509], ["N", 0.6008, 0.0832, 0.8594], ["B", 0.63, 0.3671, 0.6622], ["O", 0.3287, 0.7677, 0.7042], ["O", 0.1161, 0.3127, 0.6384], ["Hf", 0.6931, 0.7339, 0.8759], ["B", 0.6792, 0.5417, 0.7058], ["B", 0.5338, 0.7889, 0.6547], ["O", 0.6806, 0.3475, 0.7511], ["Hf", 0.0767, 0.5432, 0.7101], ["B", 0.1749, 0.9478, 0.7786], ["O", 0.0313, 0.8886, 0.7753], ["B", 0.3314, 0.3212, 0.9588], ["N", 0.2072, 0.9794, 0.8598], ["B", 0.7902, 0.3333, 0.7429], ["N", 0.3816, 0.6873, 0.6445], ["B", 0.0421, 0.6344, 0.9492], ["N", 0.9406, 0.5723, 0.9263], ["B", 0.5238, 0.2797, 0.9474], ["O", 0.9868, 0.4369, 0.6406], ["Hf", 0.1756, 0.0713, 0.6752], ["N", 0.5569, 0.8581, 0.6816], ["B", 0.3553, 0.1436, 0.8098], ["O", 0.4409, 0.4948, 0.6409], ["O", 0.5879, 0.5996, 0.9085], ["N", 0.1737, 0.5163, 0.8415], ["O", 0.6075, 0.8245, 0.9608], ["O", 0.7798, 0.1357, 0.6384], ["O", 0.2642, 0.3875, 0.9009], ["B", 0.4682, 0.8754, 0.7021], ["O", 0.8144, 0.6494, 0.7664], ["B", 0.9551, 0.1759, 0.7983], ["B", 0.2121, 0.7989, 0.7499], ["O", 0.8298, 0.2194, 0.9631], ["O", 0.2993, 0.7573, 0.7605], ["O", 0.0419, 0.9498, 0.7042], ["B", 0.948, 0.2384, 0.7031], ["Hf", 0.6104, 0.6771, 0.7599], ["O", 0.4476, 0.6735, 0.7449], ["B", 0.0412, 0.364, 0.6521], ["O", 0.7801, 0.6579, 0.9624], ["N", 0.0441, 0.6043, 0.8768], ["Hf", 0.6317, 0.009, 0.8951], ["N", 0.7547, 0.8378, 0.7954], ["B", 0.3751, 0.5528, 0.6543], ["O", 0.4185, 0.4619, 0.9624], ["B", 0.3106, 0.1247, 0.8629], ["Hf", 0.9065, 0.757, 0.8096], ["Hf", 0.6523, 0.0701, 0.6709], ["O", 0.9952, 0.4003, 0.9056], ["O", 0.412, 0.1723, 0.7214], ["O", 0.0613, 0.8797, 0.9148], ["Hf", 0.0266, 0.7936, 0.8734], ["O", 0.4699, 0.9411, 0.9632], ["Hf", 0.2801, 0.8015, 0.6645], ["B", 0.1044, 0.5591, 0.8579], ["O", 0.3551, 0.1954, 0.8881], ["B", 0.0828, 0.1263, 0.9468], ["O", 0.2164, 0.2531, 0.6889], ["O", 0.0856, 0.7158, 0.7358], ["O", 0.8062, 0.6592, 0.7064], ["B", 0.2896, 0.384, 0.7825], ["N", 0.7769, 0.9396, 0.8949], ["O", 0.0284, 0.975, 0.6418], ["O", 0.6175, 0.8042, 0.8418], ["B", 0.8921, 0.0268, 0.9095], ["O", 0.887, 0.722, 0.6391], ["N", 0.0555, 0.3514, 0.6852], ["B", 0.82, 0.9359, 0.7722], ["O", 0.0972, 0.6532, 0.6762], ["N", 0.4551, 0.9945, 0.6414], ["O", 0.2855, 0.616, 0.9238], ["B", 0.1455, 0.4029, 0.8213], ["B", 0.6299, 0.2116, 0.8559], ["O", 0.2969, 0.989, 0.6881], ["O", 0.0744, 0.0013, 0.9595], ["O", 0.5073, 0.7086, 0.8], ["B", 0.4489, 0.1168, 0.6484], ["B", 0.8944, 0.1805, 0.7518], ["O", 0.8865, 0.423, 0.7239], ["Hf", 0.7452, 0.5602, 0.9272], ["O", 0.6402, 0.4327, 0.6873], ["N", 0.385, 0.2261, 0.959], ["N", 0.021, 0.2782, 0.8156], ["Hf", 0.4926, 0.3248, 0.7495], ["O", 0.9884, 0.2179, 0.7302], ["O", 0.8239, 0.6704, 0.8908], ["N", 0.5108, 0.0171, 0.7095], ["O", 0.8152, 0.1603, 0.6964], ["B", 0.4099, 0.0602, 0.7084], ["B", 0.7211, 0.548, 0.7844], ["Hf", 0.9476, 0.8004, 0.7317], ["O", 0.8669, 0.8063, 0.8486], ["N", 0.3793, 0.2071, 0.8373], ["B", 0.7222, 0.22, 0.9488], ["B", 0.6349, 0.7977, 0.813], ["O", 0.7744, 0.5402, 0.8111], ["Hf", 0.4038, 0.6115, 0.8381], ["N", 0.0945, 0.778, 0.9594]]}, "structure_after_r2scan": {"lattice_angstrom": [[9.567, 5.524, 0.0], [-9.567, 5.524, 0.0], [0.0, 0.0, 46.659]], "sites_fractional": [["Ga", 0.9981, 0.4942, 0.6024], ["Ga", 0.1669, 0.8366, 0.598], ["Ga", 0.0008, 0.0025, 0.6005], ["Ga", 0.1617, 0.3377, 0.6005], ["Ga", 0.3444, 0.6734, 0.6029], ["Ga", 0.3334, 0.1683, 0.5999], ["Ga", 0.4956, 0.5021, 0.6032], ["Ga", 0.6672, 0.8328, 0.6003], ["Ga", 0.4987, 0.004, 0.6014], ["Ga", 0.6683, 0.3451, 0.6004], ["Ga", 0.8341, 0.6673, 0.602], ["Ga", 0.8278, 0.1655, 0.6015], ["N", 0.1697, 0.6668, 0.5899], ["N", 0.332, 0.0026, 0.5861], ["N", 0.167, 0.1708, 0.5886], ["N", 0.3306, 0.5031, 0.5874], ["N", 0.503, 0.8403, 0.587], ["N", 0.4964, 0.3373, 0.5875], ["N", 0.6659, 0.6631, 0.5881], ["N", 0.8346, 0.0002, 0.5877], ["N", 0.6634, 0.1738, 0.5878], ["N", 0.8402, 0.506, 0.5874], ["N", 0.0003, 0.837, 0.586], ["N", 0.9936, 0.3293, 0.5862], ["Ga", 0.1673, 0.6655, 0.5465], ["Ga", 0.3339, 0.0007, 0.5449], ["Ga", 0.1667, 0.1674, 0.5459], ["Ga", 0.3334, 0.5008, 0.5459], ["Ga", 0.5, 0.8342, 0.5457], ["Ga", 0.4997, 0.3346, 0.5458], ["Ga", 0.6665, 0.6654, 0.5462], ["Ga", 0.8335, 0.0002, 0.5458], ["Ga", 0.6662, 0.1678, 0.546], ["Ga", 0.835, 0.5013, 0.5458], ["Ga", 0.9993, 0.8335, 0.545], ["Ga", 0.9987, 0.3326, 0.5454], ["N", 0.0, 0.5, 0.5319], ["N", 0.1667, 0.8333, 0.5319], ["N", 0.0, 0.0, 0.5319], ["N", 0.1667, 0.3333, 0.5319], ["N", 0.3333, 0.6667, 0.5319], ["N", 0.3333, 0.1667, 0.5319], ["N", 0.5, 0.5, 0.5319], ["N", 0.6667, 0.8333, 0.5319], ["N", 0.5, 0.0, 0.5319], ["N", 0.6667, 0.3333, 0.5319], ["N", 0.8333, 0.6667, 0.5319], ["N", 0.8333, 0.1667, 0.5319], ["Ga", 0.0, 0.5, 0.49], ["Ga", 0.1667, 0.8333, 0.49], ["Ga", 0.0, 0.0, 0.49], ["Ga", 0.1667, 0.3333, 0.49], ["Ga", 0.3333, 0.6667, 0.49], ["Ga", 0.3333, 0.1667, 0.49], ["Ga", 0.5, 0.5, 0.49], ["Ga", 0.6667, 0.8333, 0.49], ["Ga", 0.5, 0.0, 0.49], ["Ga", 0.6667, 0.3333, 0.49], ["Ga", 0.8333, 0.6667, 0.49], ["Ga", 0.8333, 0.1667, 0.49], ["N", 0.1667, 0.6667, 0.4763], ["N", 0.3333, 1.0, 0.4763], ["N", 0.1667, 0.1667, 0.4763], ["N", 0.3333, 0.5, 0.4763], ["N", 0.5, 0.8333, 0.4763], ["N", 0.5, 0.3333, 0.4763], ["N", 0.6667, 0.6667, 0.4763], ["N", 0.8333, 1.0, 0.4763], ["N", 0.6667, 0.1667, 0.4763], ["N", 0.8333, 0.5, 0.4763], ["N", 0.0, 0.8333, 0.4763], ["N", 1.0, 0.3333, 0.4763], ["Ga", 0.1667, 0.6667, 0.4343], ["Ga", 0.3333, 1.0, 0.4343], ["Ga", 0.1667, 0.1667, 0.4343], ["Ga", 0.3333, 0.5, 0.4343], ["Ga", 0.5, 0.8333, 0.4343], ["Ga", 0.5, 0.3333, 0.4343], ["Ga", 0.6667, 0.6667, 0.4343], ["Ga", 0.8333, 1.0, 0.4343], ["Ga", 0.6667, 0.1667, 0.4343], ["Ga", 0.8333, 0.5, 0.4343], ["Ga", 0.0, 0.8333, 0.4343], ["Ga", 1.0, 0.3333, 0.4343], ["N", 0.0, 0.5, 0.4206], ["N", 0.1667, 0.8333, 0.4206], ["N", 0.0, 0.0, 0.4206], ["N", 0.1667, 0.3333, 0.4206], ["N", 0.3333, 0.6667, 0.4206], ["N", 0.3333, 0.1667, 0.4206], ["N", 0.5, 0.5, 0.4206], ["N", 0.6667, 0.8333, 0.4206], ["N", 0.5, 0.0, 0.4206], ["N", 0.6667, 0.3333, 0.4206], ["N", 0.8333, 0.6667, 0.4206], ["N", 0.8333, 0.1667, 0.4206], ["Ga", 0.0, 0.5, 0.3787], ["Ga", 0.1667, 0.8333, 0.3787], ["Ga", 0.0, 0.0, 0.3787], ["Ga", 0.1667, 0.3333, 0.3787], ["Ga", 0.3333, 0.6667, 0.3787], ["Ga", 0.3333, 0.1667, 0.3787], ["Ga", 0.5, 0.5, 0.3787], ["Ga", 0.6667, 0.8333, 0.3787], ["Ga", 0.5, 0.0, 0.3787], ["Ga", 0.6667, 0.3333, 0.3787], ["Ga", 0.8333, 0.6667, 0.3787], ["Ga", 0.8333, 0.1667, 0.3787], ["N", 0.1667, 0.6667, 0.365], ["N", 0.3333, 1.0, 0.365], ["N", 0.1667, 0.1667, 0.365], ["N", 0.3333, 0.5, 0.365], ["N", 0.5, 0.8333, 0.365], ["N", 0.5, 0.3333, 0.365], ["N", 0.6667, 0.6667, 0.365], ["N", 0.8333, 1.0, 0.365], ["N", 0.6667, 0.1667, 0.365], ["N", 0.8333, 0.5, 0.365], ["N", 0.0, 0.8333, 0.365], ["N", 1.0, 0.3333, 0.365], ["H", 0.3333, 1.0, 0.3431], ["H", 0.1667, 0.1667, 0.3431], ["H", 0.3333, 0.5, 0.3431], ["H", 0.5, 0.8333, 0.3431], ["H", 0.6667, 0.6667, 0.3431], ["H", 0.6667, 0.1667, 0.3431], ["H", 0.8333, 0.5, 0.3431], ["H", 0.0, 0.8333, 0.3431], ["H", 1.0, 0.3333, 0.3431], ["Ga", 0.0076, 0.4998, 0.9997], ["Ga", 0.161, 0.8265, 0.9979], ["Ga", 0.0087, 0.9964, 0.0002], ["Ga", 0.1671, 0.3242, 0.9987], ["Ga", 0.332, 0.6644, 0.0073], ["Ga", 0.3454, 0.1681, 0.9978], ["Ga", 0.5005, 0.4992, 0.9994], ["Ga", 0.6626, 0.8309, 0.9991], ["Ga", 0.4983, 0.9945, 0.0015], ["Ga", 0.6676, 0.3246, 0.9998], ["Ga", 0.8282, 0.6615, 0.0003], ["Ga", 0.832, 0.1673, 0.0002], ["N", 0.1681, 0.6691, 0.0154], ["N", 0.3295, 0.9959, 0.0124], ["N", 0.1734, 0.163, 0.0135], ["N", 0.329, 0.4945, 0.0139], ["N", 0.4997, 0.8294, 0.016], ["N", 0.5067, 0.3364, 0.0143], ["N", 0.6622, 0.6662, 0.0138], ["N", 0.8377, 0.9985, 0.0111], ["N", 0.6646, 0.1583, 0.0156], ["N", 0.8369, 0.4959, 0.0127], ["N", 0.9958, 0.828, 0.014], ["N", 0.0048, 0.3313, 0.013], ["Ga", 0.1655, 0.6678, 0.0567], ["Ga", 0.3322, 0.9999, 0.0547], ["Ga", 0.1682, 0.1662, 0.0552], ["Ga", 0.3327, 0.4975, 0.0561], ["Ga", 0.5014, 0.8343, 0.057], ["Ga", 0.501, 0.3336, 0.0554], ["Ga", 0.6655, 0.6665, 0.0554], ["Ga", 0.8341, 0.9998, 0.0546], ["Ga", 0.6664, 0.166, 0.0563], ["Ga", 0.8334, 0.499, 0.0549], ["Ga", 0.9994, 0.8327, 0.0555], ["Ga", 0.0011, 0.3333, 0.0551], ["N", 0.0, 0.5, 0.0694], ["N", 0.1667, 0.8333, 0.0694], ["N", 0.0, 0.0, 0.0694], ["N", 0.1667, 0.3333, 0.0694], ["N", 0.3333, 0.6667, 0.0694], ["N", 0.3333, 0.1667, 0.0694], ["N", 0.5, 0.5, 0.0694], ["N", 0.6667, 0.8333, 0.0694], ["N", 0.5, 0.0, 0.0694], ["N", 0.6667, 0.3333, 0.0694], ["N", 0.8333, 0.6667, 0.0694], ["N", 0.8333, 0.1667, 0.0694], ["Ga", 0.0, 0.5, 0.1113], ["Ga", 0.1667, 0.8333, 0.1113], ["Ga", 0.0, 0.0, 0.1113], ["Ga", 0.1667, 0.3333, 0.1113], ["Ga", 0.3333, 0.6667, 0.1113], ["Ga", 0.3333, 0.1667, 0.1113], ["Ga", 0.5, 0.5, 0.1113], ["Ga", 0.6667, 0.8333, 0.1113], ["Ga", 0.5, 0.0, 0.1113], ["Ga", 0.6667, 0.3333, 0.1113], ["Ga", 0.8333, 0.6667, 0.1113], ["Ga", 0.8333, 0.1667, 0.1113], ["N", 0.1667, 0.6667, 0.125], ["N", 0.3333, 1.0, 0.125], ["N", 0.1667, 0.1667, 0.125], ["N", 0.3333, 0.5, 0.125], ["N", 0.5, 0.8333, 0.125], ["N", 0.5, 0.3333, 0.125], ["N", 0.6667, 0.6667, 0.125], ["N", 0.8333, 1.0, 0.125], ["N", 0.6667, 0.1667, 0.125], ["N", 0.8333, 0.5, 0.125], ["N", 0.0, 0.8333, 0.125], ["N", 1.0, 0.3333, 0.125], ["Ga", 0.1667, 0.6667, 0.167], ["Ga", 0.3333, 1.0, 0.167], ["Ga", 0.1667, 0.1667, 0.167], ["Ga", 0.3333, 0.5, 0.167], ["Ga", 0.5, 0.8333, 0.167], ["Ga", 0.5, 0.3333, 0.167], ["Ga", 0.6667, 0.6667, 0.167], ["Ga", 0.8333, 1.0, 0.167], ["Ga", 0.6667, 0.1667, 0.167], ["Ga", 0.8333, 0.5, 0.167], ["Ga", 0.0, 0.8333, 0.167], ["Ga", 1.0, 0.3333, 0.167], ["N", 0.0, 0.5, 0.1807], ["N", 0.1667, 0.8333, 0.1807], ["N", 0.0, 0.0, 0.1807], ["N", 0.1667, 0.3333, 0.1807], ["N", 0.3333, 0.6667, 0.1807], ["N", 0.3333, 0.1667, 0.1807], ["N", 0.5, 0.5, 0.1807], ["N", 0.6667, 0.8333, 0.1807], ["N", 0.5, 0.0, 0.1807], ["N", 0.6667, 0.3333, 0.1807], ["N", 0.8333, 0.6667, 0.1807], ["N", 0.8333, 0.1667, 0.1807], ["Ga", 0.0, 0.5, 0.2226], ["Ga", 0.1667, 0.8333, 0.2226], ["Ga", 0.0, 0.0, 0.2226], ["Ga", 0.1667, 0.3333, 0.2226], ["Ga", 0.3333, 0.6667, 0.2226], ["Ga", 0.3333, 0.1667, 0.2226], ["Ga", 0.5, 0.5, 0.2226], ["Ga", 0.6667, 0.8333, 0.2226], ["Ga", 0.5, 0.0, 0.2226], ["Ga", 0.6667, 0.3333, 0.2226], ["Ga", 0.8333, 0.6667, 0.2226], ["Ga", 0.8333, 0.1667, 0.2226], ["N", 0.1667, 0.6667, 0.2364], ["N", 0.3333, 1.0, 0.2364], ["N", 0.1667, 0.1667, 0.2364], ["N", 0.3333, 0.5, 0.2364], ["N", 0.5, 0.8333, 0.2364], ["N", 0.5, 0.3333, 0.2364], ["N", 0.6667, 0.6667, 0.2364], ["N", 0.8333, 1.0, 0.2364], ["N", 0.6667, 0.1667, 0.2364], ["N", 0.8333, 0.5, 0.2364], ["N", 0.0, 0.8333, 0.2364], ["N", 1.0, 0.3333, 0.2364], ["H", 0.3333, 1.0, 0.2582], ["H", 0.1667, 0.1667, 0.2582], ["H", 0.3333, 0.5, 0.2582], ["H", 0.5, 0.8333, 0.2582], ["H", 0.6667, 0.6667, 0.2582], ["H", 0.6667, 0.1667, 0.2582], ["H", 0.8333, 0.5, 0.2582], ["H", 0.0, 0.8333, 0.2582], ["H", 1.0, 0.3333, 0.2582], ["N", 0.9006, 0.1072, 0.7754], ["Hf", 0.5756, 0.4172, 0.8227], ["O", 0.5766, 0.3663, 0.9221], ["O", 0.6496, 0.8106, 0.6385], ["O", 0.1504, 0.8547, 0.6391], ["N", 0.2944, 0.4657, 0.8046], ["N", 0.6456, 0.2717, 0.9608], ["B", 0.4103, 0.7123, 0.9065], ["N", 0.2376, 0.0403, 0.8072], ["B", 0.2022, 0.374, 0.6856], ["O", 0.8155, 0.2577, 0.7585], ["O", 0.0751, 0.5478, 0.9628], ["O", 0.3134, 0.3476, 0.7581], ["O", 0.3507, 0.1594, 0.6408], ["N", 0.0209, 0.1417, 0.9206], ["Hf", 0.1686, 0.3951, 0.9198], ["O", 0.5702, 0.2283, 0.6646], ["O", 0.6619, 0.3757, 0.8616], ["N", 0.1898, 0.2789, 0.9574], ["O", 0.4548, 0.2509, 0.7919], ["B", 0.1792, 0.9425, 0.8312], ["N", 0.5324, 0.5398, 0.8482], ["O", 0.4875, 0.8421, 0.9211], ["B", 0.3461, 0.6756, 0.7481], ["O", 0.3125, 0.5064, 0.6809], ["O", 0.5948, 0.5315, 0.7264], ["B", 0.0061, 0.534, 0.9014], ["N", 0.0845, 0.7964, 0.827], ["O", 0.6816, 0.1443, 0.9218], ["O", 0.2269, 0.5539, 0.7415], ["O", 0.6736, 0.4289, 0.6355], ["O", 0.2757, 0.9595, 0.7613], ["N", 0.5939, 0.5156, 0.7824], ["Hf", 0.4656, 0.3825, 0.8853], ["O", 0.4612, 0.7297, 0.8787], ["B", 0.0911, 0.891, 0.9419], ["O", 0.826, 0.8903, 0.7458], ["B", 0.0165, 0.8427, 0.6414], ["B", 0.5253, 0.8697, 0.9512], ["N", 0.6248, 0.1233, 0.86], ["B", 0.6387, 0.3782, 0.662], ["O", 0.3384, 0.7695, 0.7036], ["O", 0.1267, 0.3338, 0.6393], ["Hf", 0.7001, 0.7453, 0.876], ["B", 0.6948, 0.5553, 0.7056], ["B", 0.5426, 0.7932, 0.6548], ["O", 0.7172, 0.404, 0.7599], ["Hf", 0.1077, 0.5751, 0.7126], ["B", 0.1872, 0.9699, 0.7804], ["O", 0.046, 0.9001, 0.7746], ["B", 0.3447, 0.3281, 0.9577], ["N", 0.2078, 0.9895, 0.8601], ["B", 0.8219, 0.3777, 0.7487], ["N", 0.3864, 0.6942, 0.6449], ["B", 0.0441, 0.641, 0.9487], ["N", 0.9525, 0.5848, 0.9236], ["B", 0.5345, 0.2822, 0.9466], ["O", 0.9852, 0.4451, 0.6407], ["Hf", 0.1818, 0.0827, 0.675], ["N", 0.5698, 0.8693, 0.6809], ["B", 0.3579, 0.1705, 0.8133], ["O", 0.4411, 0.498, 0.641], ["O", 0.596, 0.5822, 0.9029], ["N", 0.1964, 0.5404, 0.8407], ["O", 0.6109, 0.8253, 0.9612], ["O", 0.7844, 0.1288, 0.6387], ["O", 0.2888, 0.3765, 0.8928], ["B", 0.4787, 0.8804, 0.7017], ["O", 0.8335, 0.6609, 0.7651], ["B", 0.9666, 0.199, 0.7981], ["B", 0.243, 0.8277, 0.7523], ["O", 0.8239, 0.1974, 0.9623], ["O", 0.3332, 0.7844, 0.7602], ["O", 0.056, 0.9579, 0.7035], ["B", 0.9433, 0.2677, 0.7024], ["Hf", 0.6362, 0.694, 0.7608], ["O", 0.4753, 0.6935, 0.744], ["B", 0.0489, 0.3827, 0.6531], ["O", 0.7746, 0.6407, 0.9631], ["N", 0.057, 0.6203, 0.8752], ["Hf", 0.6276, 0.0097, 0.8923], ["N", 0.7845, 0.8588, 0.7958], ["B", 0.3789, 0.5584, 0.655], ["O", 0.4317, 0.4681, 0.962], ["B", 0.322, 0.1269, 0.8655], ["Hf", 0.9085, 0.7485, 0.8083], ["Hf", 0.6584, 0.0834, 0.671], ["O", 0.0183, 0.4171, 0.9032], ["O", 0.4438, 0.1906, 0.7237], ["O", 0.1034, 0.9037, 0.9142], ["Hf", 0.0336, 0.8047, 0.8746], ["O", 0.4729, 0.9421, 0.9639], ["Hf", 0.2903, 0.8147, 0.6652], ["B", 0.1219, 0.5801, 0.8563], ["O", 0.3768, 0.1762, 0.8917], ["B", 0.0926, 0.1351, 0.9448], ["O", 0.2151, 0.2602, 0.6898], ["O", 0.1196, 0.7496, 0.7368], ["O", 0.8201, 0.6736, 0.7067], ["B", 0.3012, 0.4071, 0.7802], ["N", 0.7863, 0.9613, 0.8931], ["O", 0.0327, 0.9802, 0.6419], ["O", 0.638, 0.8308, 0.8406], ["B", 0.9043, 0.047, 0.9069], ["O", 0.8956, 0.7264, 0.6389], ["N", 0.0638, 0.3714, 0.6858], ["B", 0.8444, 0.9567, 0.7724], ["O", 0.1083, 0.6668, 0.6768], ["N", 0.4636, 0.007, 0.6414], ["O", 0.3045, 0.6035, 0.9193], ["B", 0.1639, 0.4287, 0.8198], ["B", 0.6442, 0.2491, 0.8616], ["O", 0.3134, 0.0126, 0.6888], ["O", 0.0736, 0.0081, 0.9583], ["O", 0.537, 0.7334, 0.7981], ["B", 0.4534, 0.1273, 0.6487], ["B", 0.8935, 0.1961, 0.7521], ["O", 0.9197, 0.4665, 0.7306], ["Hf", 0.7575, 0.5713, 0.9258], ["O", 0.6607, 0.4485, 0.6867], ["N", 0.3951, 0.2308, 0.9584], ["N", 0.0368, 0.3044, 0.8145], ["Hf", 0.4961, 0.3431, 0.7511], ["O", 0.9703, 0.22, 0.7281], ["O", 0.8508, 0.7415, 0.8995], ["N", 0.5155, 0.0181, 0.7098], ["O", 0.8124, 0.223, 0.6948], ["B", 0.4259, 0.0742, 0.7094], ["B", 0.7399, 0.5263, 0.7778], ["Hf", 0.9631, 0.8132, 0.7326], ["O", 0.8514, 0.7672, 0.8483], ["N", 0.394, 0.2302, 0.8415], ["B", 0.7201, 0.2077, 0.9486], ["B", 0.6618, 0.8225, 0.8123], ["O", 0.7902, 0.5261, 0.8076], ["Hf", 0.4287, 0.6348, 0.8359], ["N", 0.0959, 0.7844, 0.9594]]}, "definitions": "The barrier for holes is the channel's valence edge less the insulator's, and that for electrons is the insulator's conduction edge less the channel's. By our own rule, the glass's valence edge passes over one filled level for every 20 anions, which in oxides usually puts it 0.2 to 0.7 eV under the highest, and with nitrogen can put it further. Its conduction edge passes over up to as many empty levels that are spread over fewer than ten atoms.", "run_times": ["r²SCAN and HSE06 on the channel's crystal (4 atoms): 11 s on 16 vCPUs (Intel Xeon).", "melt, quench and vibrations of the glass with PET-MAD, 6 runs (122 atoms): 2,668 to 2,915 s each on 4 vCPUs (AMD EPYC).", "r²SCAN relaxation of the glass in the DFT code, 6 runs (122 atoms): 206 to 900 s each on 16 vCPUs (AMD EPYC).", "levels of the glass in the DFT code, once with HSE06 and twice with dielectric-dependent PBE0, 6 runs (122 atoms): 377 to 585 s each on 16 vCPUs (AMD EPYC, Intel Xeon).", "melt and quench of the insulator on the channel with PET-MAD, 10 runs (305 atoms): 1,310 to 2,922 s each on 16 vCPUs (AMD EPYC).", "r²SCAN relaxation of the stack in the DFT code, 10 runs (395 atoms): 509 to 1,805 s each on 16 vCPUs (Intel Xeon)."]}